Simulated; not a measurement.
{"material": "amorphous La₅₃Al₂₉Sr₁₈ oxynitride with 16% N", "nominal_atomic_percent": {"Al": 12.58, "La": 22.99, "N": 9.06, "O": 47.57, "Sr": 7.81}, "how_its_cells_were_made": "The learned potential PET-MAD-S 1.6 cooled 6 melts of about 100 atoms (starting temperature 3700 to 4400 K) at 82 to 96 K/ps, with its pressure corrected to DFT's, to 45% of their starting temperature, and then to 300 K in a few ps. VASP, in r²SCAN+rVV10 without spin, then relaxed each glass's atoms and volume at 0 K. Springs kept the hot anions from pairing. So fast a quench leaves more disorder than a real glass has, and the composition may really crystallise or unmix.", "cell": "Number 5 of 6. One cell's values scatter about the glass's.", "atoms_in_the_cell": {"Al": 13, "La": 22, "N": 9, "O": 47, "Sr": 8}, "structure": {"method": "A learned potential's quench, last relaxed in r²SCAN+rVV10 by our DFT code.", "cubic_cell_side_angstrom": 11.771, "positions_angstrom": {"Al": [[9.62, 8.14, 9.19], [10.99, 4.8, 1.17], [0.91, 2.29, 0.72], [1.62, 5.55, 1.42], [9.43, 3.19, 3.76], [6.28, 2.48, 2.27], [3.29, 8.65, 3.94], [1.58, 0.95, 9.52], [5.98, 3.15, 10.86], [6.57, 8.62, 10.05], [10.31, 1.08, 8.92], [0.84, 10.09, 9.35], [4.78, 8.97, 7.04]], "La": [[4.78, 11.58, 9.49], [6.8, 4.66, 4.6], [8.65, 11.28, 3.77], [3.6, 7.28, 9.69], [2.45, 4.14, 10.19], [6.72, 11.06, 0.66], [9.07, 2.25, 0.71], [3.91, 1.55, 0.71], [7.74, 6.27, 0.16], [4.61, 5.8, 1.48], [4.66, 2.94, 7.36], [0.28, 0.85, 3.54], [11.76, 5.23, 4.26], [3.39, 6.21, 6.0], [10.8, 10.56, 6.5], [5.19, 11.59, 4.72], [0.73, 2.69, 6.7], [3.28, 3.03, 3.85], [6.46, 8.23, 3.83], [0.33, 7.17, 11.08], [9.04, 7.14, 6.13], [3.37, 9.08, 0.8]], "N": [[6.52, 2.01, 0.5], [4.57, 9.12, 5.2], [2.59, 6.61, 0.24], [9.33, 4.53, 4.99], [11.76, 0.05, 9.41], [11.74, 6.35, 1.86], [8.2, 7.8, 10.28], [5.35, 7.95, 11.29], [0.8, 4.11, 0.4]], "O": [[3.29, 8.15, 7.55], [1.78, 9.09, 10.58], [4.28, 7.83, 2.69], [7.2, 0.35, 5.51], [4.49, 4.31, 5.42], [9.45, 1.54, 10.38], [5.06, 1.29, 2.85], [5.34, 3.89, 2.7], [8.31, 9.22, 5.04], [5.28, 2.09, 9.59], [7.83, 2.72, 3.05], [2.08, 7.6, 4.66], [6.67, 6.64, 5.73], [6.89, 6.37, 2.4], [8.78, 11.68, 1.35], [0.91, 2.97, 4.42], [6.56, 10.4, 2.86], [2.51, 11.27, 9.1], [10.41, 3.67, 2.39], [6.79, 3.71, 6.98], [1.41, 5.06, 6.26], [9.36, 8.97, 7.67], [11.33, 1.23, 1.06], [0.74, 9.57, 7.65], [11.05, 7.29, 5.25], [2.2, 2.32, 8.51], [2.06, 1.85, 2.03], [10.9, 10.59, 4.0], [3.71, 1.43, 5.72], [9.69, 4.91, 11.77], [4.98, 10.73, 7.35], [5.9, 8.31, 8.32], [4.38, 11.17, 0.07], [2.63, 5.05, 2.77], [1.91, 1.73, 11.08], [0.63, 0.45, 5.93], [2.4, 9.81, 2.92], [6.74, 10.41, 10.04], [4.42, 3.85, 11.52], [10.12, 6.54, 8.49], [9.92, 1.58, 4.34], [10.99, 9.02, 10.01], [1.39, 6.08, 9.42], [7.09, 4.46, 10.39], [9.37, 0.22, 7.69], [10.6, 2.64, 8.07], [4.16, 5.19, 8.42]], "Sr": [[6.52, 5.79, 8.26], [0.57, 7.16, 7.37], [0.23, 8.53, 3.39], [9.58, 4.33, 9.43], [7.52, 10.47, 7.44], [10.51, 11.13, 11.47], [2.51, 10.91, 6.66], [8.61, 2.2, 6.47]]}}, "density": {"method": "The volume that VASP's r²SCAN+rVV10 gave after the learned potential's quench.", "known_error": "It was 4% from the measured density (root mean square) in 45 oxide glasses and dense films.", "g_per_cm3": 5.08}, "thermal_conductivity": {"method": "Calculated by the harmonic theory of Allen and Feldman, in r²SCAN+rVV10 without spin, by our plane-wave PAW DFT code. That relaxed the cell's atoms again at its volume, to 0.003 eV/Å, and found its force constants by perturbation theory, at 500 eV and Γ. They were interpolated to 4×4×4 wavevectors, with the long-ranged forces of the Born charges. A mode's diffusivity sums its couplings to the others by the heat flux, and we gave that sum's delta function a Gaussian's standard deviation of 0.94 meV, which is four spacings of the lower half of the modes. The modes have Bose–Einstein statistics, and the structure is frozen at every temperature. Anharmonicity, the long free paths of sound waves, any electrons' heat and a film's interfaces are left out.", "known_error": "It usually reads low, and it failed its check on films. For about 55 bulk oxide glasses at room temperature, it gave a median 0.8 of the measured value, and 0.65 to 1.1 for eight in ten. About a quarter of those were measured as diffusivities, which we multiplied by our own heat capacities. For 19 oxide and nitride films the median was 0.8 too, but that range was 0.5 to 1.6, and it predicted the changes between one laboratory's films no better than assuming none. In–Zn and In–Ga–Zn oxides read 0.45 to 0.75, and no oxide of Hf or Zr could be checked. Other temperatures are nearly unchecked, and the cold values can be much lower still, as Si₃N₄'s was at 100 K.", "at_300_k_w_per_m_k": 0.673, "along_x_y_and_z_at_300_k_w_per_m_k": [0.712, 0.633, 0.674], "by_temperature_w_per_m_k": {"100 K": 0.379, "150 K": 0.5, "200 K": 0.582, "250 K": 0.636, "300 K": 0.673, "400 K": 0.717, "500 K": 0.741, "600 K": 0.756}}, "dielectric_response": {"method": "Perturbation theory in r²SCAN+rVV10 by our DFT code, on a shifted 2×2×2 mesh, with the ions' part from the harmonic modes at Γ. One soft mode can dominate that part in a cell.", "known_error": "These weren't themselves checked against measurements. In 356 oxide cells both constants were a median 2% above those of a method in VASP, whose static constant erred by about 25% against measured oxides. That one was 1.6 to 1.8 times too high for five of nine films with much La or Zr, and only 0.4 to 0.6 of the four highest measured constants, those of Nb₂O₅, SrTa₂O₆, LaLuO₃ and a bismuth borate.", "electronic_dielectric_constant": 3.96, "static_dielectric_constant": 18.7, "mean_born_charges_e": {"Al": 2.46, "La": 3.87, "N": -2.64, "O": -2.42, "Sr": 2.5}}, "run_times": ["r²SCAN+rVV10 relaxation, perturbation theory with a field and Allen–Feldman sums in our DFT code (99 atoms): 572 s on 16 vCPUs (AMD EPYC)."]}